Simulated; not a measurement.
{"formula": "NaAg4Br6", "space_group": "Amm2", "property": "orbital make-up of the electronic states", "method": {"name": "r²SCAN+rVV10, with Löwdin's projections of the states", "program": "our DFT code", "known_error": "In our tests on 61 crystals, our DFT code and VASP agreed within 0.05 eV on a centre and 1 point on a share nine times in ten, but another choice of orbitals often changes a share by 10 to 60% of itself, and typically moves a centre by 0.1 eV, or by 0.3 for an early metal's d and 0.7 for a metal's p."}, "notes": ["Our DFT code projects the states on free atoms' orbitals, made orthogonal by Löwdin's method, and our own script averages over energy, so counts and shares are approximate.", "A shell's centre is the mean energy of the middle 80% of its filled states, over all its element's atoms, and its marks are the means around their 10% and 90% points. Its count includes its share of the bonds, so a formally empty shell has one too.", "Energies are from the Fermi level, and states are counted down to −12 eV, or −17 for Br 4p. A shell may have gaps between its marks, so its centre is a mean and needn't be a level. Weight in a distant band can pull a mark far out, and the centre too.", "Densities of states are of both spins, and are converged to about 5%, except beside narrow peaks and in dips. Those at the Fermi level are averaged over about 0.1 eV, so beside a steep edge they take in its tail.", "The rest of the states lies in shells that aren't named, such as most elements' outer s, or in no orbital, as between the atoms. Most metals' empty p shells aren't projected on, so their neighbours' counts and shares take in part of that weight.", "These states are calculated without spin–orbit coupling, which would split Br 4p."], "caution": "The crystal's structure or ground state is in some doubt; see the notes after the results.", "values": {"filled_shells": {"Ag 4d": {"electrons_per_atom": 9.8, "centre_eV": -2.83, "lower_mark_eV": -4.2, "upper_mark_eV": -1.3}, "Br 4p": {"electrons_per_atom": 5.5, "centre_eV": -2.66, "lower_mark_eV": -4.5, "upper_mark_eV": -0.7}}, "states_at_the_fermi_level_per_eV_per_atom": 0.43, "mean_states_per_eV_per_atom_in_ranges_from_the_fermi_level": {"−1.5 to 0 eV": 0.82, "−0.3 to 0 eV": 0.59, "0 to 0.3 eV": 0.3, "0 to 1.5 eV": 0.06}, "shares_at_the_fermi_level_percent": {"Br 4p": 62, "Ag 4d": 37, "the rest": 2}, "states_at_the_fermi_level_per_eV_per_atom_of_its_element": {"Ag 4d": 0.43, "Br 4p": 0.49}}, "structure": {"cell": {"a": 5.905, "b": 5.566, "c": 16.734}, "sites": [["Na", "2a", 0, 0, 0], ["Ag", "2a", 0, 0, 0.3277], ["Ag", "2a", 0, 0, 0.6601], ["Ag", "2b", 0.5, 0, 0.5004], ["Ag", "2b", 0.5, 0, 0.8239], ["Br", "2a", 0, 0, 0.1668], ["Br", "2a", 0, 0, 0.4933], ["Br", "2a", 0, 0, 0.8273], ["Br", "2b", 0.5, 0, 0.3349], ["Br", "2b", 0.5, 0, 0.6621], ["Br", "2b", 0.5, 0, 0.9899]], "relaxed_in": "r²SCAN+rVV10", "starting_structure": "a calculated one from the Alexandria database"}, "ground_state": {"method": "r²SCAN+rVV10", "program": "our DFT code", "energy_above_hull_meV_per_atom": 20, "magnetic_order": "none"}, "notes_on_the_results": {"notes": ["Within 1.5 eV of the Fermi level the density of states, per eV and atom and averaged over about 0.1 eV, is highest (1.35) at −1.00 eV. Within 1.5 eV of the Fermi level it is lowest (0.000) at +1.20 eV.", "The remaining notes are on the crystal's structure and ground state.", "The crystal's relaxation began in space group P1 with 11 atoms in the primitive cell, and ended within 0.03 Å of the higher symmetry of space group Amm2.", "The ground state's Fermi level lies about 0.2 eV below a gap of about 1.9 eV, with 1 hole between them for every 11 atoms.", "By the formula's charges, there are holes on its Ag or its anions, which r²SCAN+rVV10 may spread too far. So the real crystal may have moments or a gap, as most other salts with such holes do in our calculations."]}, "run_times": {"this_property": ["Our DFT code, r²SCAN+rVV10 single point with density of states (11 atoms, 210 k-points, 1,144-point k-mesh for the density of states): 3.0 min on 16 vCPUs (Intel Xeon)."]}}